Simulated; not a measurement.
{"formula": "SmOs2B2", "space_group": "Fddd", "property": "optical response and colour of a metal", "method": {"name": "r²SCAN", "program": "our DFT code", "known_error": "In our tests on 21 metals, its reflectance near 633 nm missed the measured one by 4 percentage points in the median, but by 19 to 28 in copper, TiN and AuAl₂, and in an earlier test by 38 in VN."}, "notes": ["The spectrum is that of independent particles, without local fields or spin–orbit coupling. The free electrons' damping isn't calculated, but taken as 0.1 eV. The transitions between bands are smeared by 0.1 eV, and their lifetimes, which would smooth peaks and dips, are left out.", "A reflectance is a flat surface's at normal incidence, and the colour is that of its mirror reflection in daylight. They and ε are means over polarisations. The film is free-standing and has that mean ε, and the sunlight is AM1.5G. The sphere is far smaller than the wavelength, and a value for a range is a mean over photon energy.", "The 4f electrons of Sm are held in the core, so every transition from or to them is missing.", "The lowest plasmon is taken as the first energy at which ε₁ rises through zero with an ε₂ under 2, or under 5 if that zero is sharp. The strongest peak of energy loss can lie far higher. Over 8 eV ε₁ often grazes zero, so the plasmon can be many eV wide, and another zero could have counted. Its energy hasn't been tested against measurement.", "The remaining notes are on the crystal's structure and ground state.", "Sm is calculated as trivalent, with its 4f electrons held in the core, so their moment and levels are left out. Its PAW file is pslibrary's, regenerated with an added f projector that was set by agreement with VASP.", "The ground state's values with spin–orbit coupling are our DFT code's without it, plus the changes that VASP finds in r²SCAN, since our DFT code can't add it with our PAW files that hold 4f electrons in the core."], "values": {"unscreened_plasma_energy_of_free_electrons_eV": 2.85, "least_unscreened_plasma_energy_over_polarisations_eV": 1.91, "polarisation_of_plasmon_and_onset": "along b", "lowest_plasmon_eV": 17.75, "interband_onset_eV": null, "reflectance_percent": {"450 nm": 43, "550 nm": 52, "633 nm": 54, "650 nm": 54}, "permittivity_at_633_nm": {"ε1": 6.3, "ε2": 25}, "interband_ε2": {"0.5 eV": 34, "0.75 eV": 23, "1 eV": 20, "1.25 eV": 18, "1.5 eV": 20, "2 eV": 24, "3 eV": 13, "5 eV": 9.4}, "colour_CIELAB": {"L*": 77, "a*": -3, "b*": 8, "C*": 9}, "sunlight_absorbed_by_an_opaque_piece_percent": 49, "daylight_through_a_10_nm_film_percent": 21, "width_of_hyperbolic_range_eV": 0.0, "absorption_of_a_small_sphere_in_water_um2_per_um3": {"400 to 700 nm": 13, "700 to 1350 nm": 4.3}, "mean_interband_ε2_from_800_to_2500_nm": 22}, "structure": {"origin_choice": 2, "cell": {"a": 6.643, "b": 9.031, "c": 9.901}, "sites": [["Sm", "8a", 0.125, 0.125, 0.125], ["Os", "16g", 0.125, 0.125, 0.4874], ["B", "16f", 0.125, 0.4374, 0.125]], "relaxed_in": "r²SCAN", "starting_structure": "a calculated one from the Materials Project"}, "ground_state": {"method": "r²SCAN", "program": "our DFT code", "energy_above_hull_meV_per_atom": 0, "magnetic_order_without_4f_moments": "none"}, "notes_on_the_results": {"notes": ["The free electrons' plasma energy is 2.85 eV (1.9 along a, 3.3 along b and 3.1 along c). The plasmon is given for light polarised along b, where the crystal conducts best. That polarisation's ε₁ first rises through zero at 0.99 eV, but with an ε₂ of 25 that is too damped to count as a plasmon. The lowest zero that is sharp, or has little loss, is the plasmon at 17.75 eV.", "Up to 8 eV, the mean ε₂ of the transitions between bands has a local peak of 26 at 1.9 eV. For light polarised along b, the ε₂ of the transitions between bands is already over 1 at 0.3 eV, the lowest energy that is looked at, so no onset is given. A clear window, in which it stays under 1 just above the plasmon, is looked for only where the plasmon lies under 5 eV.", "At 633 nm, depending on the polarisation, it reflects 55% along a, 58% along b and 49% along c, a contrast of 9 points.", "The absorption of a small sphere of it in water has no strong, clear peak between 0.5 and 5 eV, but rises to 44 μm² per μm³ by 5 eV. The sphere's plasmon needs ε₁ near −3.5 and a small ε₂.", "From 5.31 eV to 6.09 eV, ε₁ is negative for one polarisation and positive for another, and that is the widest of several such stretches. But to count as hyperbolic it has to be larger in size than ε₂ in both, and no such range is 0.05 eV wide. Within that stretch it comes nearest at 5.40 eV, where ε is 0.91 + 8.7i along a, −1.2 + 10i along b and 1.2 + 11i along c."]}, "run_times": {"this_property": ["Our DFT code, r²SCAN single point with independent-particle optics (10 atoms, 8×8×8 k-mesh, 76 empty bands): 35 min on 4 vCPUs (AMD EPYC)."]}}